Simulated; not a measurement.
{"formula": "MgFe3(P2O7)2", "space_group": "P2_1/c", "property": "effective masses", "method": {"name": "r²SCAN+U without spin–orbit coupling or phonons, as the bare bands' conductivity masses, averaged over each edge's carriers at 300 K", "program": "The DFT code and BoltzTraP2 26.3.1"}, "notes": ["A carrier's mass is the harmonic mean over directions.", "The distance to the next band is the least at one k-point, among the states within 0.1 eV of the edge.", "A density-of-states mass is that of one band with both spins which would hold as many carriers.", "The moments are held in their order, which a real crystal may have lost at 300 K. Another order, even of nearly the same energy, can halve or double a heavy mass.", "Values are capped at 50 mₑ. A heavier mass is only rough, and the interpolation's noise can make it far too light.", "These masses can depend strongly on the U, and with the same U two codes differed by a quarter in one of our tests. Real carriers in such a crystal may hop as small polarons, which are left out.", "Coordinates of k are in the reciprocal axes of the conventional cell.", "The remaining notes are on the crystal's structure and ground state.", "In our tests on oxides, the gap in r²SCAN with a U missed measured ones by 0.5 eV on average, and was about as often too wide as too narrow.", "r²SCAN+U can choose the wrong magnetic order, or give one to a crystal that really has none."], "caution": "Some of these results are doubtful; see the notes after them.", "structure": {"cell": {"a": 7.231, "b": 7.416, "c": 9.657, "beta": 112.4}, "sites": [["Mg", "2a", 0, 0, 0], ["Fe", "2b", 0.5, 0, 0], ["Fe", "4e", 0.3147, 0.1323, 0.4826], ["P", "4e", 0.0775, 0.0888, 0.7009], ["P", "4e", 0.3592, 0.7018, 0.1867], ["O", "4e", 0.1269, 0.237, 0.6124], ["O", "4e", 0.1397, 0.5502, 0.8376], ["O", "4e", 0.1551, 0.599, 0.16], ["O", "4e", 0.1861, 0.1101, 0.8728], ["O", "4e", 0.295, 0.6201, 0.6053], ["O", "4e", 0.4659, 0.709, 0.358], ["O", "4e", 0.4743, 0.5861, 0.1179]], "relaxed_in": "r²SCAN+U (U = 2.5 eV on Fe)", "starting_structure": "a calculated one from the Materials Project"}, "values": {"electron_mass_mₑ": "over 50", "electron_masses_by_direction_mₑ": {"at 4° from c": "over 50", "along b": "over 50", "at 4° from the normal to the bc plane": "over 50"}, "electron_density_of_states_mass_mₑ": 22, "effective_density_of_conduction_states_at_300_K_per_cm3": 2.6e+21, "conduction_bottom_at": "Γ", "distance_to_the_next_conduction_band_of_its_spin_eV": 0.0, "distance_to_the_conduction_bottom_of_the_other_spin_eV": 0.47, "hole_mass_mₑ": "over 50", "hole_masses_by_direction_mₑ": {"at 2° from a": "over 50", "along b": "over 50", "at 2° from the normal to the ab plane": "over 50"}, "hole_density_of_states_mass_mₑ": 20, "effective_density_of_valence_states_at_300_K_per_cm3": 2.3e+21, "valence_top_at": "near k = (0, 0.33, 0)", "distance_to_the_next_valence_band_of_its_spin_eV": 0.0, "distance_to_the_valence_top_of_the_other_spin_eV": 0.8}, "ground_state": {"method": "r²SCAN+U", "program": "dft", "energy_above_hull_meV_per_atom": 48, "magnetic_order": "ferrimagnetic", "kind_of_order_is_decided_in_this_method": false}, "notes_on_the_results": {"notes": ["Electrons, whose edge lies at Γ: 370 mₑ at 4° from c, 570 along b and 1800 at 4° from the normal to the bc plane, with a harmonic mean of 600. Their density-of-states mass, that of one band with both spins which would hold as many carriers as all their valleys do, is 22.2 mₑ. At the edge's own wavevector, the next band of its spin lies 0.02 eV higher. Among the states within 0.1 eV of the edge, that vertical distance falls to zero. The other spin's edge lies about 0.47 eV higher.", "Holes, whose edge lies at a point near k = (0, 0.33, 0): 94 mₑ at 2° from a, 120 along b and 710 at 2° from the normal to the ab plane, with a harmonic mean of 150. Their density-of-states mass, that of one band with both spins which would hold as many carriers as all their valleys do, is 20.1 mₑ. At the edge's own wavevector, the next band of its spin lies 0.01 eV lower. Among the states within 0.1 eV of the edge, that vertical distance falls to zero. The other spin's edge lies about 0.80 eV lower.", "A check of the slopes at some points suggests that the interpolation makes the electrons about 8% too heavy.", "The remaining notes are on the crystal's structure and ground state.", "The magnetic order is undecided, since the lowest states are too close to rank with confidence."], "on_the_method": {"known_error": "We have no test on magnets or on bands as narrow as its electrons' and holes', whose masses depend strongly on the functional and the U, and whose real carriers often hop as small polarons."}}, "run_times": {"this_property": ["r²SCAN+U single point with band energies, 7 runs (44 atoms, 100 k-points, spin-polarised): from 35 s (bands at 1 k-point) to 3.0 min (bands at 160 k-points) on 16 vCPUs, summing to 13 min.", "BoltzTraP2, band interpolation and Boltzmann transport (44 atoms, 10 bands, 39 irreducible k-points): 6 s on 4 vCPUs (AMD EPYC).", "Together these used 3.6 vCPU-hours."]}}